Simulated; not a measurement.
{"formula": "AgGaSe2", "space_group": "I-42d", "property": "the elastic constants, and the bulk, shear and Young's moduli", "method": {"name": "small strains, starting from the crystal as relaxed in LDA", "program": "our DFT code", "run_in": "LDA", "as_run": ["Our DFT code strained the relaxed crystal, in LDA."], "in_general": "The cell is strained slightly along each independent direction, its atoms are relaxed, and the elastic constants are read from the stresses, in the ground state's own method and magnetic order. The moduli are Hill's means for a dense polycrystal at 0 K. They say how a perfect crystal gives at first, and nothing of when it yields or breaks. Our DFT code, VASP or ABINIT gives the forces and stresses, and our own scripts fit the constants to them. Outside our DFT code they also relax the atoms, and they correct VASP's stress for its cutoff."}, "notes": ["Our DFT code strained the relaxed crystal, in LDA."], "structure": {"cell": {"a": 5.836, "c": 11.023}, "sites": [["Ag", "4a", 0, 0, 0], ["Ga", "4b", 0, 0, 0.5], ["Se", "8d", 0.2735, 0.25, 0.125]], "relaxed_in": "LDA", "starting_structure": "a measured one from the Crystallography Open Database"}, "values": {"bulk_modulus_in_GPa": 67, "shear_modulus_in_GPa": 20, "Young's_modulus_in_GPa": 56}, "notes_on_the_results": {"notes": ["Elastic constants in GPa (atoms relaxed under strains of about 1%, x along a and y in the plane of a and b): C₁₁ = 87.6, C₁₂ = 60.5, C₁₃ = 58.3, C₃₃ = 79.1, C₄₄ = 25.9, C₆₆ = 31.9.", "A polycrystal, by Hill's mean: bulk modulus 67.5 GPa, shear modulus 20.4 GPa, Young's modulus 55.6 GPa, Poisson's ratio 0.36."]}, "run_times": {"this_calculation": ["Our DFT code, LDA relaxation in a fixed cell for the elastic constants, 5 runs (8 atoms, 12×12×12 k-mesh): from 12 s (2 steps) to 5.1 min (8 steps) on 16 vCPUs, summing to 12 min.", "Our DFT code, LDA single point for the elastic constants (8 atoms, 12×12×12 k-mesh): 41 s on 4 vCPUs (Intel Xeon).", "Together these used 3.4 vCPU-hours."]}}